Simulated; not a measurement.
{"material": "amorphous Sb₃₄As₂₂Se₄₄", "family": "infrared chalcogenide glasses", "design": {"base": "Se", "second": "Sb", "second_percent": 34, "third": "As", "third_percent": 22, "fourth": null, "fourth_percent": 0}, "nominal_atomic_percent": {"As": 22.0, "Sb": 34.0, "Se": 44.0}, "method": "One cell of this glass, which learned potentials quenched from the melt and DFT then relaxed. One cell's values scatter about the glass's. The melts were cooled under a load, which was chosen to bring six trial glasses near their measured densities. So fast a quench leaves more disorder than a real glass has, and the composition may really crystallise or unmix. VASP then calculated the cells in r²SCAN+rVV10 at one k-point, without spin. A cell counts as relaxed if no force is over 0.15 eV/Å. A learned potential proposes how the ions follow a strain or a field, and directions in which it slides are pinned. That can leave one cell's modulus a fifth too high. The moduli are Voigt's averages, an upper bound. Neighbours are counted within 0.4 Å of the sum of their covalent radii but not across four-membered rings, and their means are over the atoms. The mean bond length averages each kind of bond's median. The formation energy is from the elements' crystals and molecules, whose runs had their own cutoff and k-meshes, with no correction. The electrons' responses are plain r²SCAN's. The spectrum is of independent electrons on a finer mesh, with the empty bands raised by HSE06's shift. Tauc's line is fitted where α is 100,000 to 400,000 per cm. The index is at 1550 nm, from that spectrum alone. The index leaves out the defects' absorption, below the Tauc gap or under 0.25 eV in r²SCAN. A nearly gapless cell's index can be a fifth from the others'.", "check_against_measurements": {"summary": "Against measurements on chalcogenide films and glasses, this method's mean error, and its root-mean-square error in a change, were: density 3% low and 4% (32 cases, and 1 with no value); Young's modulus 14% low and 20% (32 cases); index 7% high and 11% (18 cases); dielectric constant κ 4% high and 24% (8 cases, and 2 with no value); Tauc gap 22% low and 29% (27 cases). Over amorphous materials of all sorts, they were 1% high and 2% for 50 bond lengths, and 1% high and 13% for 53 coordination numbers. Between like materials the Tauc gap did no better than predicting no change. There were too few cases to judge dielectric constant κ. No formation energy or thermal conductivity was compared.", "properties": {"density": {"bar": "met", "least_change_taken_as_resolved": "10%"}, "Young's modulus": {"bar": "missed, with an error in a change of 20%, against a bar of 13% and 44% for predicting no change", "least_change_taken_as_resolved": "22%"}, "refractive index": {"bar": "missed, with an error in a change of 11%, against a bar of 3.5% and 22% for predicting no change", "least_change_taken_as_resolved": "13%"}, "mean bond length": {"bar": "missed, with an error in a change of 2.7% among films, against a bar of 2% and 22% for predicting no change", "least_change_taken_as_resolved": "4%"}, "mean coordination number": {"bar": "missed, with an error in a change of 13% (15% among films), against a bar of 10% and 69% for predicting no change", "least_change_taken_as_resolved": "17%"}}, "failed": {"Tauc gap, between like materials": "an error in a change of 29%, against a bar of 9% and 24% for predicting no change"}}, "atoms_in_the_cell": {"As": 22, "Sb": 34, "Se": 44}, "density_g_per_cm3": 5.192, "youngs_modulus_gpa": 20.504, "mean_coordination": 2.64, "mean_bond_length_angstrom": 2.621, "formation_energy_ev_per_atom": -0.084, "bulk_modulus_gpa": 16.186, "shear_modulus_gpa": 7.954, "failures": [], "structure_from_the_learned_potential": {"cubic_cell_side_angstrom": 14.312, "positions_angstrom": {"As": [[5.835, 8.478, 1.473], [2.329, 10.518, 4.41], [6.973, 0.756, 7.274], [5.275, 4.082, 7.624], [12.672, 8.5, 12.476], [2.438, 12.799, 5.42], [7.908, 6.223, 9.493], [9.1, 1.582, 6.321], [6.596, 2.502, 9.007], [10.783, 9.363, 1.499], [13.557, 9.255, 0.351], [1.181, 10.517, 13.795], [5.226, 7.537, 8.244], [10.283, 13.882, 7.164], [6.845, 5.999, 7.268], [3.669, 12.027, 7.467], [7.664, 11.274, 0.211], [4.543, 10.56, 13.152], [6.602, 9.262, 13.511], [6.055, 7.46, 10.588], [3.771, 0.168, 7.949], [9.762, 11.349, 13.207]], "Sb": [[0.124, 12.757, 12.543], [6.572, 2.36, 13.167], [1.147, 0.746, 8.16], [13.576, 4.388, 9.763], [11.31, 7.134, 2.99], [12.169, 10.499, 7.399], [3.543, 8.927, 6.688], [4.783, 1.52, 5.812], [1.782, 12.147, 1.569], [10.189, 8.156, 13.449], [0.687, 10.437, 9.859], [10.291, 3.911, 12.642], [1.17, 3.98, 5.845], [3.452, 5.597, 8.944], [10.758, 13.678, 14.139], [6.486, 4.639, 2.496], [6.493, 0.87, 2.509], [2.917, 8.442, 12.976], [7.945, 11.902, 7.357], [12.392, 2.272, 3.879], [12.821, 6.639, 6.582], [8.856, 6.88, 4.594], [4.586, 11.133, 10.499], [13.556, 1.655, 0.448], [11.995, 0.358, 9.055], [9.088, 12.285, 10.735], [3.846, 1.685, 1.631], [1.564, 3.082, 12.311], [9.709, 3.222, 8.392], [4.668, 1.125, 10.353], [10.387, 11.962, 3.821], [9.404, 8.443, 9.147], [13.314, 5.991, 13.273], [2.554, 6.811, 3.877]], "Se": [[9.907, 1.348, 10.297], [1.668, 7.044, 6.394], [0.379, 7.185, 0.851], [9.801, 13.937, 2.226], [13.437, 2.442, 11.493], [5.564, 11.103, 6.352], [11.199, 5.475, 10.763], [12.93, 12.464, 0.471], [3.784, 10.756, 2.525], [0.869, 3.699, 0.454], [11.486, 2.982, 1.59], [11.929, 13.411, 5.526], [12.649, 8.539, 4.828], [7.696, 10.113, 10.33], [7.896, 2.718, 1.149], [4.85, 7.759, 4.67], [7.769, 4.475, 12.22], [10.54, 5.765, 0.246], [4.34, 13.725, 4.271], [2.658, 8.83, 9.756], [5.276, 14.092, 0.538], [1.046, 5.703, 11.515], [3.945, 7.181, 0.8], [4.627, 5.654, 11.316], [10.232, 6.12, 6.771], [4.491, 3.539, 14.14], [11.565, 11.677, 9.858], [12.235, 2.771, 7.708], [12.865, 8.308, 8.681], [8.436, 4.33, 4.181], [8.081, 12.589, 4.828], [6.068, 13.375, 11.065], [13.624, 4.616, 4.107], [0.342, 11.389, 7.453], [8.958, 9.519, 6.787], [14.287, 0.86, 2.797], [0.235, 10.859, 3.25], [8.526, 10.09, 2.138], [0.991, 1.386, 5.644], [1.911, 3.02, 9.081], [1.645, 0.274, 13.516], [3.139, 4.263, 4.13], [2.29, 12.483, 10.584], [7.594, 6.762, 1.519]]}}, "structure_relaxed_by_dft": {"cubic_cell_side_angstrom": 14.362, "positions_angstrom": {"As": [[5.547, 8.069, 1.258], [2.118, 10.646, 4.542], [7.181, 0.844, 7.314], [5.843, 4.428, 6.923], [12.739, 8.63, 12.549], [2.478, 12.873, 5.691], [8.286, 6.3, 9.358], [9.289, 1.65, 6.225], [6.962, 2.929, 8.597], [10.694, 9.312, 1.377], [13.604, 9.505, 0.366], [0.998, 10.95, 13.758], [5.435, 7.699, 8.517], [10.362, 13.922, 7.006], [7.149, 6.573, 7.154], [3.823, 12.121, 7.649], [7.409, 11.183, 0.466], [4.147, 10.426, 13.571], [6.35, 9.279, 13.606], [6.347, 6.966, 10.746], [4.154, 0.164, 8.304], [9.321, 11.406, 13.303]], "Sb": [[14.148, 13.048, 12.62], [6.821, 1.951, 12.822], [1.484, 0.66, 8.223], [13.804, 4.219, 9.668], [11.557, 7.053, 2.723], [12.104, 10.619, 7.419], [3.54, 9.101, 7.053], [4.817, 1.429, 6.039], [1.78, 12.348, 1.626], [10.189, 8.114, 13.363], [0.614, 10.521, 10.0], [10.471, 3.826, 12.741], [1.051, 4.044, 6.024], [3.809, 5.507, 8.389], [10.303, 13.798, 14.114], [6.444, 4.537, 2.263], [6.68, 1.041, 2.705], [2.608, 8.213, 13.132], [8.061, 11.811, 7.428], [12.465, 2.325, 3.997], [12.712, 6.715, 6.48], [9.049, 6.896, 4.259], [4.309, 11.083, 10.945], [13.561, 1.814, 0.557], [12.05, 0.012, 9.046], [8.105, 12.413, 11.092], [3.984, 1.543, 1.571], [1.608, 3.044, 12.432], [10.037, 3.173, 8.376], [5.095, 2.304, 10.394], [10.495, 11.984, 3.71], [9.478, 8.798, 9.582], [13.458, 6.097, 13.2], [2.657, 6.935, 4.205]], "Se": [[10.031, 1.221, 10.207], [1.65, 7.314, 6.603], [0.855, 7.73, 0.77], [9.641, 13.985, 2.24], [13.555, 2.4, 11.519], [5.672, 11.285, 6.363], [11.487, 5.545, 11.076], [12.561, 12.753, 0.381], [3.564, 10.664, 2.62], [0.964, 3.766, 0.497], [11.479, 3.068, 1.765], [12.028, 13.427, 5.368], [12.509, 8.594, 4.719], [7.187, 10.141, 10.163], [7.976, 2.72, 1.154], [4.908, 7.936, 4.961], [8.009, 4.169, 12.008], [10.54, 5.774, 0.175], [4.237, 13.832, 4.371], [2.501, 8.79, 9.761], [5.537, 13.912, 0.963], [1.139, 5.698, 11.55], [4.279, 6.533, 14.239], [4.784, 4.975, 10.812], [10.261, 5.855, 6.424], [4.705, 3.061, 13.892], [11.364, 11.739, 9.706], [12.549, 2.671, 7.727], [12.429, 8.313, 8.663], [8.175, 4.455, 4.227], [8.199, 12.409, 4.865], [5.733, 13.203, 11.819], [13.717, 4.658, 4.121], [0.321, 11.331, 7.569], [9.175, 9.444, 7.05], [0.007, 0.95, 2.855], [0.116, 11.251, 3.335], [8.452, 9.856, 2.215], [1.175, 1.477, 5.731], [1.924, 3.037, 9.14], [1.48, 0.345, 13.693], [3.174, 4.396, 4.534], [2.15, 12.603, 10.728], [7.564, 6.679, 1.302]]}}, "run_times": ["melt and quench on a learned NEP in LAMMPS, and an anneal on PET-MAD-S 1.6, 6 runs (100 atoms): 1,034 to 1,379 s each on 4 vCPUs (AMD EPYC).", "r²SCAN+rVV10 relaxation in VASP, 6 runs (100 atoms): 827 to 1,968 s each on 16 vCPUs (AMD EPYC).", "r²SCAN response to a field in VASP, 3 runs (100 atoms): 1,358 to 3,159 s each on 16 vCPUs (AMD EPYC, Intel Xeon).", "r²SCAN+rVV10 elastic constants in VASP, 6 runs (100 atoms): 671 to 1,204 s each on 16 vCPUs (AMD EPYC).", "HSE06 levels in VASP, 4 runs (100 atoms): 202 to 236 s each on 16 vCPUs (AMD EPYC).", "r²SCAN optical spectrum in VASP, 4 runs (100 atoms): 449 to 767 s each on 16 vCPUs (AMD EPYC).", "r²SCAN+rVV10 force constants in VASP, 2 runs (100 atoms): 473 to 600 s each on 16 vCPUs (AMD EPYC).", "r²SCAN response to a field in VASP, with no result: 5,511 s on 16 vCPUs (AMD EPYC)."]}